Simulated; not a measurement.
{"formula": "HgScPuO6", "space_group": "P-31c", "property": "effective masses", "method": {"name": "r²SCAN without spin–orbit coupling or phonons, as the bare bands' conductivity masses, averaged over each edge's carriers at 300 K", "program": "The DFT code and BoltzTraP2 26.3.1", "known_error": "We have no test on magnets or on f bands, whose masses depend strongly on the functional."}, "notes": ["A carrier's mass is the harmonic mean over directions.", "The distance to the next band is the least at one k-point, among the states within 0.1 eV of the edge.", "The moments are held in their order, which a real crystal may have lost at 300 K. Another order, even of nearly the same energy, can halve or double a heavy mass.", "In reality an actinide's 5f bands are much changed by spin–orbit coupling and by correlation, which are left out, so the figures for any edge that is made of them are only a rough guide.", "The remaining notes are on the crystal's structure and ground state.", "A partly filled 5f shell has several states in r²SCAN, and a calculation can end in one that is up to 0.1 eV per atom above the lowest, with another gap and another ranking of the magnetic orders.", "r²SCAN puts the filled 5f levels of plutonium too high and the empty ones too low, so the real gap may be much wider than r²SCAN's, as it was by 1.5 to 2 eV in our tests of three dioxides.", "With spin–orbit coupling a gap in r²SCAN is usually too narrow, so it needn't be nearer the real one than the gap without.", "r²SCAN can choose the wrong magnetic order, or give one to a crystal that really has none."], "caution": "Some of these results are doubtful; see the notes after them.", "values": {"electron_mass_mₑ": 1.8, "electron_masses_by_direction_mₑ": {"in the ab plane": 1.6, "along c": 2.2}, "electron_density_of_states_mass_mₑ": 1.7, "effective_density_of_conduction_states_at_300_K_per_cm3": 5.7e+19, "conduction_bottom_at": "Γ", "distance_to_the_next_conduction_band_of_its_spin_eV": 0.25, "hole_mass_mₑ": 2.8, "hole_masses_by_direction_mₑ": {"in the ab plane": 3.1, "along c": 2.4}, "hole_density_of_states_mass_mₑ": 8.5, "effective_density_of_valence_states_at_300_K_per_cm3": 6.3e+20, "valence_top_at": "M", "distance_to_the_next_valence_band_of_its_spin_eV": 0.07}, "structure": {"cell": {"a": 5.504, "c": 9.452}, "sites": [["Hg", "2b", 0, 0, 0], ["Sc", "2c", "1/3", "2/3", 0.25], ["Pu", "2d", "2/3", "1/3", 0.25], ["O", "12i", 0.0149, 0.3691, 0.6384]], "relaxed_in": "r²SCAN", "starting_structure": "a calculated one from the Alexandria database"}, "ground_state": {"method": "r²SCAN", "program": "dft", "energy_above_hull_meV_per_atom": 109, "magnetic_order": "antiferromagnetic", "kind_of_order_is_decided_in_this_method": false}, "notes_on_the_results": {"notes": ["The gap of these bands, 1.30 eV, is well under HSE06's, 2.43, so their edges may be other states than the real ones, or have other shapes.", "The remaining notes are on the crystal's structure and ground state.", "The ground state's moments on plutonium are the spins alone, without the orbital moments that spin–orbit coupling brings. The real moments on plutonium, and their order, may be quite different, or they may vanish.", "The magnetic order is undecided, since the lowest states are too close to rank with confidence.", "The gap depends on the order: in r²SCAN and on the same k-points, another state, with a net moment of 1.0 μB per formula unit, has a gap that is 0.10 eV narrower."]}, "run_times": {"this_property": ["r²SCAN single point with band energies, 5 runs (18 atoms, 196 k-points, spin-polarised): from 16 s (bands at 1 k-point) to 2.5 min (bands at 320 k-points) on 16 vCPUs, summing to 5.6 min.", "BoltzTraP2, band interpolation and Boltzmann transport (18 atoms, 12 bands, 203 irreducible k-points): 8 s on 4 vCPUs (AMD EPYC).", "Together these used 90 vCPU-minutes."]}}